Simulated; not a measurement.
{"formula": "LaEuTe4", "space_group": "P4mm", "property": "band gap", "method": {"name": "HSE06, without phonons or spin–orbit coupling", "program": "dft", "known_error": "In our tests HSE06 left no gap in two magnets that are measured to have one of about 1 eV or more."}, "notes": ["The calculation keeps the crystal's symmetry, so it could miss a gap that needs orbitals or charges to order, or atoms to pair.", "The remaining notes are on the crystal's structure and ground state.", "r²SCAN puts Eu's filled 4f levels too high, which narrows the gap of a compound of divalent Eu or closes it, and its volume can be 5% too small."], "caution": "The crystal's structure or ground state is in some doubt; see the notes after the results.", "structure": {"cell": {"a": 4.473, "c": 9.425}, "sites": [["La", "1a", 0, 0, 0], ["Eu", "1b", 0.5, 0.5, 0.4328], ["Te", "1a", 0, 0, 0.3508], ["Te", "1b", 0.5, 0.5, 0.0853], ["Te", "2c", 0.5, 0, 0.7206]], "relaxed_in": "r²SCAN+rVV10", "starting_structure": "a guess, made by putting other elements into another crystal's structure, and relaxing or resizing it with learned potentials"}, "values": {"band_gap_eV": 0.0}, "ground_state": {"method": "r²SCAN+rVV10", "program": "dft", "energy_above_hull_meV_per_atom": 0, "band_gap_eV": 0.0, "band_gap_with_spin_orbit_eV": 0.0, "magnetic_order": "ferromagnetic", "kind_of_order_is_decided_in_this_method": false}, "notes_on_the_results": {"notes": ["Neither spin has a gap at the Fermi level in HSE06.", "The remaining notes are on the crystal's structure and ground state.", "The magnetic order is undecided, since the lowest states are too close to rank with confidence.", "r²SCAN+rVV10 can choose the wrong magnetic order in a metal."]}, "run_times": {"this_property": ["HSE06 single point with band energies, 2 runs (6 atoms, 72 k-points, bands at 5 k-points, spin-polarised): 46 s to 1.7 min each on 16 vCPUs (Intel Xeon).", "PBEsol+U single point, 2 runs (6 atoms, 16 k-points, spin-polarised): 8 s each on 4 vCPUs (Intel Xeon).", "PBEsol+U search for the lowest filling of the orbitals (6 atoms, 16 k-points, spin-polarised, light settings): 14 s on 4 vCPUs (Intel Xeon).", "Together these used 42 vCPU-minutes."]}}